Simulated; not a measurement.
{"formula": "PtIn5", "space_group": "I4/mcm", "property": "optical response and colour of a metal", "method": {"name": "r²SCAN", "program": "dft", "known_error": "In our tests on 21 metals, its reflectance near 633 nm missed the measured one by 4 percentage points in the median, but by 19 to 28 in copper, TiN and AuAl₂, and in an earlier test by 38 in VN."}, "notes": ["The spectrum is that of independent particles, without local fields or spin–orbit coupling. The free electrons' damping isn't calculated, but taken as 0.1 eV. The transitions between bands are smeared by 0.1 eV, and their lifetimes, which would smooth peaks and dips, are left out.", "A reflectance is a flat surface's at normal incidence, and the colour is that of its mirror reflection in daylight. They and ε are means over polarisations. The film is free-standing and has that mean ε, and the sunlight is AM1.5G. The sphere is far smaller than the wavelength, and a value for a range is a mean over photon energy.", "The lowest plasmon is taken as the first energy at which ε₁ rises through zero with an ε₂ under 2, or under 5 if that zero is sharp. The strongest peak of energy loss can lie far higher. Over 8 eV ε₁ often grazes zero, so the plasmon can be many eV wide, and another zero could have counted. Its energy hasn't been tested against measurement."], "structure": {"cell": {"a": 7.107, "c": 10.995}, "sites": [["Pt", "4a", 0, 0, 0.25], ["In", "4c", 0, 0, 0], ["In", "16l", 0.1502, 0.6502, 0.1426]], "relaxed_in": "r²SCAN", "starting_structure": "a guess, made by putting other elements into a known structure and scaling its cell"}, "values": {"unscreened_plasma_energy_of_free_electrons_eV": 4.35, "least_unscreened_plasma_energy_over_polarisations_eV": 3.28, "polarisation_of_plasmon_and_onset": "along c", "lowest_plasmon_eV": 12.36, "interband_onset_eV": null, "reflectance_percent": {"450 nm": 73, "550 nm": 75, "633 nm": 75, "650 nm": 75}, "permittivity_at_633_nm": {"ε1": -21, "ε2": 41}, "interband_ε2": {"0.5 eV": 47, "0.75 eV": 66, "1 eV": 65, "1.25 eV": 59, "1.5 eV": 57, "2 eV": 38, "3 eV": 14, "5 eV": 4.2}, "plasmonic_quality_−ε1/ε2_at_633_nm": 0.52, "colour_CIELAB": {"L*": 89, "a*": 0, "b*": 2, "C*": 2}, "sunlight_absorbed_by_an_opaque_piece_percent": 28, "daylight_through_a_10_nm_film_percent": 11, "width_of_hyperbolic_range_eV": 0.0, "absorption_of_a_small_sphere_in_water_um2_per_um3": {"400 to 700 nm": 8.2, "700 to 1350 nm": 2.1}, "mean_interband_ε2_from_800_to_2500_nm": 61}, "ground_state": {"method": "r²SCAN", "program": "dft", "energy_above_hull_meV_per_atom": 39, "magnetic_order": "none"}, "notes_on_the_results": {"notes": ["The free electrons' plasma energy is 4.35 eV (3.3 across c and 5.9 along c). The plasmon is given for light polarised along c, where the crystal conducts best. With the transitions between bands, the lowest plasmon lies at 12.36 eV, where that polarisation's ε₁ rises through zero and ε₂, with the free electrons' part, is 0.48.", "Up to 8 eV, the mean ε₂ of the transitions between bands has a local peak of 70 at 0.9 eV. For light polarised along c, the ε₂ of the transitions between bands is already over 1 at 0.3 eV, the lowest energy that is looked at, so no onset is given. A clear window, in which it stays under 1 just above the plasmon, is looked for only where the plasmon lies under 5 eV.", "At 633 nm, by axis, ε is −15 + 48i across c and −35 + 29i along c. Depending on the polarisation, it reflects 72% across c and 82% along c, a contrast of 10 points.", "The absorption of a small sphere of it in water has no strong, clear peak between 0.5 and 5 eV, but rises to 106 μm² per μm³ by 5 eV. The sphere's plasmon needs ε₁ near −3.5 and a small ε₂.", "From 0.40 eV to 1.73 eV, ε₁ is negative for one polarisation and positive for another. But to count as hyperbolic it has to be larger in size than ε₂ in both, and no such range is 0.05 eV wide. Within that stretch it comes nearest at 0.49 eV, where ε is 26 + 37i across c and −72 + 110i along c."]}, "run_times": {"this_property": ["r²SCAN single point with independent-particle optics (12 atoms, 6×6×6 k-mesh, 172 bands, k·p interpolation between the k-points): 2.3 min on 4 vCPUs (Intel Xeon)."]}}